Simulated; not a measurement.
{"material": "amorphous B₆₈Y₁₇Si₁₅ oxide", "nominal_atomic_percent": {"B": 26.41, "O": 61.17, "Si": 5.83, "Y": 6.6}, "how_its_cells_were_made": "The learned potential PET-MAD-S 1.6 cooled 6 melts of about 101 atoms (starting temperature 3000 to 3200 K) at 82 to 89 K/ps, with its pressure corrected to DFT's, to 45% of their starting temperature, and then to 300 K in a few ps. VASP, in r²SCAN+rVV10 without spin, then relaxed each glass's atoms and volume at 0 K. Springs kept the hot anions from pairing. So fast a quench leaves more disorder than a real glass has, and the composition may really crystallise or unmix.", "caution": "Some of these results are doubtful; see the notes after them.", "cells": 6, "density": {"method": "The volume that VASP's r²SCAN+rVV10 gave after the learned potential's quench.", "known_error": "It was 4% from the measured density (root mean square) in 45 oxide glasses and dense films.", "g_per_cm3": 2.8}, "thermal_conductivity": {"method": "Calculated by the harmonic theory of Allen and Feldman, in r²SCAN+rVV10 without spin, by our plane-wave PAW DFT code. That relaxed each cell's atoms again at its volume, to 0.003 eV/Å, and found its force constants by perturbation theory, at 500 eV and Γ. They were interpolated to 4×4×4 wavevectors, with the long-ranged forces of the Born charges. A mode's diffusivity sums its couplings to the others by the heat flux, and we gave that sum's delta function a Gaussian's standard deviation of 1.7 to 1.9 meV, which is four spacings of the lower half of the modes. The modes have Bose–Einstein statistics, and the structure is frozen at every temperature. Anharmonicity, the long free paths of sound waves, any electrons' heat and a film's interfaces are left out.", "known_error": "It usually reads low, and it failed its check on films. For about 55 bulk oxide glasses at room temperature, it gave a median 0.8 of the measured value, and 0.65 to 1.1 for eight in ten. About a quarter of those were measured as diffusivities, which we multiplied by our own heat capacities. For 19 oxide and nitride films the median was 0.8 too, but that range was 0.5 to 1.6, and it predicted the changes between one laboratory's films no better than assuming none. In–Zn and In–Ga–Zn oxides read 0.45 to 0.75, and no oxide of Hf or Zr could be checked. Other temperatures are nearly unchecked, and the cold values can be much lower still, as Si₃N₄'s was at 100 K.", "numerical_tests": "In tests on three to fourteen oxide cells each, other k-points, a higher cutoff or HSE06 moved the value at 300 K by under 2%. Twice the atoms moved Al₂O₃'s by 2%, and SiO₂'s by −1 ± 8%. VASP's force constants, with our own sum, agreed within 3% in two cells.", "cautions": ["Some of these results are doubtful; see the notes after them."], "at_300_k_w_per_m_k": 0.631, "its_standard_error_over_the_cells": 0.009, "by_cell_at_300_k_w_per_m_k": {"1": 0.597, "2": 0.614, "3": 0.658, "4": 0.628, "5": 0.639, "6": 0.649}, "thermal_diffusivity_at_300_k_mm2_per_s": 0.323, "by_temperature_w_per_m_k": {"100 K": 0.34, "150 K": 0.447, "200 K": 0.523, "250 K": 0.583, "300 K": 0.631, "400 K": 0.705, "500 K": 0.758, "600 K": 0.797}, "notes_on_the_results": {"cautions": ["In cells 1 and 5, some interpolated modes away from Γ are imaginary, and are left out."]}}, "minimum_thermal_conductivity": {"method": "Cahill and Pohl's formula, for comparison, with the speeds of sound from Voigt's averages of VASP's r²SCAN+rVV10 elastic constants. For those a learned potential proposed how the ions follow a strain.", "known_error": "For about 75 oxides and nitrides, the value at 300 K was a median 1.0 times the measured one, and 0.7 to 1.6 for eight in ten. Such cells' Young's moduli average about a fifth under the measured ones, so the speeds are probably a tenth low.", "longitudinal_and_transverse_speeds_km_per_s": [5.06, 2.88], "at_300_k_w_per_m_k": 1.0, "at_high_temperature_w_per_m_k": 1.2}, "thermodynamics": {"method": "Our harmonic sums over the same r²SCAN+rVV10 modes of our DFT code, at constant volume.", "known_error": "They weren't checked against measurements. They leave out anharmonicity, expansion, the glass transition and the configurational entropy.", "heat_capacity_j_per_g_k": {"100 K": 0.269, "150 K": 0.402, "200 K": 0.515, "250 K": 0.613, "300 K": 0.697, "400 K": 0.83, "500 K": 0.927, "600 K": 0.996}, "vibrational_entropy_at_300_k_j_per_k_and_mole_of_atoms": 14.1, "zero_point_energy_mev_per_atom": 115.0}, "vibrations": {"method": "Our sums over the same harmonic r²SCAN+rVV10 modes and Allen–Feldman diffusivities of our DFT code, with the cells pooled. A participation ratio is 1 where all atoms share a mode's energy equally.", "known_error": "They weren't checked against measurements. In four cells of various glasses, VASP's wavenumbers agreed within about 5 cm⁻¹ (root mean square). So small a cell describes the lowest band poorly, and overstates a localised mode's participation ratio.", "columns": ["per cent of the modes", "their mean diffusivity in mm²/s", "per cent of the conductivity at 300 K", "their mean participation ratio at Γ", "per cent of the infrared intensity at Γ, by the Born charges of every cell"], "by_wavenumber_per_cm": {"0 to 100": [6.6, 0.65, 23.4, 0.31, 0.2], "100 to 200": [13.3, 0.425, 29.9, 0.35, 1.3], "200 to 300": [10.9, 0.305, 16.4, 0.34, 2.5], "300 to 400": [8.5, 0.252, 9.5, 0.34, 2.7], "400 to 500": [7.8, 0.226, 6.7, 0.34, 2.6], "500 to 600": [7.6, 0.189, 4.6, 0.33, 3.2], "600 to 700": [9.0, 0.152, 3.5, 0.26, 4.1], "700 to 800": [6.1, 0.169, 2.2, 0.26, 3.8], "800 to 900": [3.9, 0.159, 1.0, 0.22, 4.8], "900 to 1000": [4.4, 0.154, 0.8, 0.19, 7.3], "1000 to 1100": [4.4, 0.164, 0.7, 0.18, 9.8], "1100 to 1200": [3.3, 0.139, 0.3, 0.13, 9.9], "1200 to 1300": [3.8, 0.187, 0.3, 0.13, 12.8], "1300 to 1400": [4.0, 0.206, 0.3, 0.13, 15.6], "1400 to 1500": [4.4, 0.298, 0.3, 0.14, 14.4], "1500 to 1600": [1.7, 0.301, 0.1, 0.09, 4.3], "1900 to 2000": [0.1, 0.018, 0.0, 0.02, 0.3], "2000 to 2100": [0.1, 0.016, 0.0, 0.02, 0.2]}}, "dielectric_response": {"method": "Perturbation theory in r²SCAN+rVV10 by our DFT code, on a shifted 2×2×2 mesh, with the ions' part from the harmonic modes at Γ. One soft mode can dominate that part in a cell, so these are medians over every cell.", "known_error": "These weren't themselves checked against measurements. In 356 oxide cells both constants were a median 2% above those of a method in VASP, whose static constant erred by about 25% against measured oxides. That one was 1.6 to 1.8 times too high for five of nine films with much La or Zr, and only 0.4 to 0.6 of the four highest measured constants, those of Nb₂O₅, SrTa₂O₆, LaLuO₃ and a bismuth borate.", "electronic_dielectric_constant": 2.56, "static_dielectric_constant": 6.17, "mean_born_charges_e": {"B": 2.3, "O": -1.69, "Si": 3.27, "Y": 3.64}}, "notes_on_the_results": {"caution": ["In these cells, as last relaxed in r²SCAN+rVV10 by our DFT code, boron has only two neighbours within 2 Å at 2 of 160 sites. The learned potential's fast quench often leaves such atoms, which a real glass needn't have. In r²SCAN+rVV10, cells with them typically have a harmonic mode at 1,800 to 2,100 cm⁻¹, which cells without them lack."]}, "run_times": ["r²SCAN+rVV10 relaxation, perturbation theory with a field and Allen–Feldman sums in our DFT code, 6 runs (98 to 103 atoms): 349 to 468 s each on 16 vCPUs (AMD EPYC)."]}